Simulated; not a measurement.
{"formula": "Ag2HgSeBr2", "space_group": "Cmc2_1", "property": "Bader charges", "method": {"name": "r²SCAN+rVV10, with Bader's analysis of the density", "program": "our DFT code", "known_error": "In our tests on over 100 crystals, our DFT code's and VASP's mean charges of an element differed by 0.01 e in the median, and by about 0.3 e at most, in perchlorates, where our DFT code's match a calculation with all the electrons."}, "notes": ["A Bader charge is not an oxidation state: in a salt it's usually smaller, and in an alloy it also counts how the atoms share the space.", "Our own script averages the atoms' charges, and gives any maximum of the density on a bond between two like atoms of a non-metal or metalloid to those atoms.", "The values leave out spin–orbit coupling.", "The remaining notes are on the crystal's structure and ground state.", "r²SCAN+rVV10 puts Cu's and Ag's filled d levels too high, so such a compound's gap is typically 1 to 2 eV too narrow, and can close."], "caution": "The crystal's structure or ground state is in some doubt; see the notes after the results.", "structure": {"cell": {"a": 15.195, "b": 6.411, "c": 6.526}, "sites": [["Ag", "8b", 0.1645, 0.1169, 0], ["Hg", "4a", 0, 0.4866, 0.3747], ["Se", "4a", 0, 0.2039, 0.1109], ["Br", "8b", 0.1694, 0.2931, 0.612]], "relaxed_in": "r²SCAN+rVV10", "starting_structure": "a calculated one, made by putting other elements into a structure from the Materials Project or the Crystallography Open Database and relaxing it with the learned potential PET-OMat"}, "values": {"mean_charges_e": {"Ag": 0.46, "Hg": 0.47, "Se": -0.33, "Br": -0.53}, "mean_basin_volumes_Å3": {"Ag": 22.0, "Hg": 24.3, "Se": 28.3, "Br": 31.2}}, "ground_state": {"method": "r²SCAN+rVV10", "program": "our DFT code", "energy_above_hull_meV_per_atom": 24, "magnetic_order": "none"}, "notes_on_the_results": {"notes": ["The remaining notes are on the crystal's structure and ground state.", "The crystal's relaxation moved far from the starting structure."]}, "run_times": {"this_property": ["Our DFT code, r²SCAN+rVV10 single point with Bader charges (12 atoms, 120 k-points): 44 s on 4 vCPUs (AMD EPYC)."]}}